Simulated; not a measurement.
{"formula": "HgBeTe2", "space_group": "I-42d", "property": "Seebeck coefficient against doping and temperature", "of": {"carriers": "electrons"}, "method": {"name": "Boltzmann equation at a constant relaxation time, on r²SCAN's bands with spin–orbit coupling and without rVV10", "program": "The DFT code and BoltzTraP2 26.3.1"}, "notes": ["BoltzTraP2 interpolated the bands from 245 k-points that symmetry leaves distinct, and misses further points near the edges by about 2 meV.", "Each mass is that of one parabolic band with as many electrons and the same conductivity or Seebeck coefficient.", "The values without an axis are for grains of all orientations side by side.", "While one sign of carrier conducts, the coefficient depends on how the relaxation time changes with energy, and not on its length. The second set of values has scattering in proportion to the density of states, which in doped crystals missed measurements by more, nearly always falling short, and sometimes had the wrong sign.", "The highest power factor is sought among the dopings of 10¹⁷ to 10²¹ per cm³ that give the coefficient the carriers' own sign, and leave the Fermi level within 0.5 eV of the gap.", "Doping only moves the Fermi level in the static crystal's bands, which is crude at 10²¹ per cm³. Phonon drag and polarons are left out, and whether the crystal can be so doped or so heated isn't calculated.", "The remaining notes are on the crystal's structure and ground state.", "The gap in r²SCAN+rVV10 is typically 20 to 30% too narrow, by our tests.", "With spin–orbit coupling a gap in r²SCAN+rVV10 is usually too narrow, so it needn't be nearer the real one than the gap without."], "caution": "Some of these results are doubtful; see the notes after them.", "values": {"net_doping_per_cm3": [1e+18, 1e+19, 1e+20, 1e+21], "seebeck_coefficient_microvolt_per_K": {"300 K": [-507, -312, -139, -40], "600 K": [-609, -412, -223, -78], "900 K": [-664, -470, -276, -110]}, "seebeck_coefficient_with_scattering_by_density_of_states_microvolt_per_K": {"300 K": [-394, -216, -87, -17], "600 K": [-527, -332, -156, -36], "900 K": [-586, -395, -206, -56]}, "seebeck_coefficient_by_axis_microvolt_per_K": {"a": {"300 K": [-507, -312, -138, -41], "600 K": [-608, -411, -223, -78], "900 K": [-664, -469, -276, -110]}, "c": {"300 K": [-503, -313, -152, -37], "600 K": [-618, -421, -232, -79], "900 K": [-661, -477, -283, -114]}}, "conductivity_over_relaxation_time_1e18_per_ohm_m_s": {"300 K": [0.081, 0.81, 7.7, 63], "600 K": [0.075, 0.74, 7.3, 61], "900 K": [0.069, 0.68, 6.7, 57]}, "conductivity_over_relaxation_time_by_axis_1e18_per_ohm_m_s": {"a": {"300 K": [0.11, 1.1, 11, 88], "600 K": [0.1, 1.0, 10, 84], "900 K": [0.095, 0.95, 9.3, 79]}, "c": {"300 K": [0.016, 0.16, 1.5, 14], "600 K": [0.015, 0.15, 1.5, 14], "900 K": [0.015, 0.15, 1.5, 13]}}, "undoped_seebeck_coefficient_microvolt_per_K": {"600 K": -176, "900 K": -139}, "undoped_seebeck_coefficient_with_scattering_by_density_of_states_microvolt_per_K": {"600 K": 242, "900 K": 170}, "undoped_seebeck_coefficient_by_axis_microvolt_per_K": {"a": {"600 K": -371, "900 K": -280}, "c": {"600 K": 683, "900 K": 476}}, "undoped_conductivity_over_relaxation_time_1e18_per_ohm_m_s": {"600 K": 5.8e-05, "900 K": 0.0058}, "undoped_conductivity_over_relaxation_time_by_axis_1e18_per_ohm_m_s": {"a": {"600 K": 7.1e-05, "900 K": 0.007}, "c": {"600 K": 3.2e-05, "900 K": 0.0032}}, "undoped_carriers_of_each_sign_per_cm3": {"600 K": 440000000000000.0, "900 K": 4.7e+16}, "fermi_level_above_the_conduction_band_bottom_eV": {"300 K": [-0.07, -0.01, 0.07, 0.28], "600 K": [-0.22, -0.1, 0.04, 0.27], "900 K": [-0.39, -0.21, -0.02, 0.24]}, "conductivity_mass_in_electron_masses": {"300 K": [0.35, 0.35, 0.36, 0.45], "600 K": [0.38, 0.38, 0.39, 0.46], "900 K": [0.41, 0.41, 0.42, 0.5]}, "seebeck_mass_in_electron_masses": {"300 K": [1.1, 1.1, 1.2, 1.4], "600 K": [1.2, 1.2, 1.3, 1.3], "900 K": [1.3, 1.3, 1.3, 1.3]}, "highest_power_factor_over_relaxation_time_1e10_W_per_m_K2_s": {"300 K": 15, "600 K": 44, "900 K": 74}, "doping_at_that_power_factor_per_cm3": {"300 K": 2e+20, "600 K": 4e+20, "900 K": 5e+20}, "seebeck_coefficient_at_that_power_factor_microvolt_per_K": {"300 K": -102, "600 K": -135, "900 K": -149}, "gap_of_these_bands_eV": 1.2}, "structure": {"cell": {"a": 6.127, "c": 11.804}, "sites": [["Hg", "4a", 0, 0, 0], ["Be", "4b", 0, 0, 0.5], ["Te", "8d", 0.3021, 0.25, 0.125]], "relaxed_in": "r²SCAN+rVV10", "starting_structure": "a calculated one from the Alexandria database"}, "ground_state": {"method": "r²SCAN+rVV10", "program": "dft", "energy_above_hull_meV_per_atom": 13, "magnetic_order": "none"}, "notes_on_the_results": {"notes": ["The bands have a gap of 1.20 eV, against a gap of 1.48 eV without spin–orbit coupling.", "Within 0.3 eV of their bottom, the conduction bands have minima at Γ (one valley), at the zone-boundary point k = (0.5, 0.5, 0) (2 valleys, 0.02 eV higher), at Γ (one valley, 0.11 eV higher) and at the zone-boundary point k = (0.5, 0.5, 0) (2 valleys, 0.11 eV higher). Here k is in the reciprocal axes of the conventional cell. Valleys with a barrier of under 15 meV between them count as one.", "The undoped values hang on the gap, and the coefficient above all on the assumption that electrons and holes have the same relaxation time. At 600 and 900 K the two sets disagree even in its sign, so the bands alone don't settle it. At 600 and 900 K they hold only for a perfect crystal, since a real one's defects can outnumber so few carriers. At 600 K the coefficient can be tens of μV/K off, since the sums count no state over 18 kT from the Fermi level. At 300 K the gap is too wide for the sums to give them."], "on_the_method": {"known_error": "In our only tests with gaps over 1 eV in r²SCAN, on three oxides and TiCoSb, whose gaps reach 2.2 eV, it fell short of all 14 measured coefficients, typically by a third."}}, "run_times": {"this_property": ["r²SCAN single point, 2 runs (8 atoms): 9 s (75 k-points) and 15 s (200 k-points) on 4 vCPUs (AMD EPYC).", "r²SCAN single point with band energies, 2 runs (8 atoms, 75 k-points): 14 s (bands at 50 k-points) and 14 s (bands at 19 k-points) on 4 vCPUs (AMD EPYC).", "r²SCAN+SOC single point with band energies, 4 runs (8 atoms, 75 k-points): from 13 s (bands at 16 k-points) to 50 s (bands at 133 k-points) on 16 vCPUs (AMD EPYC), summing to 2.0 min.", "BoltzTraP2, band interpolation and Boltzmann transport (8 atoms, 12 bands, 245 irreducible k-points): 12 s on 4 vCPUs (AMD EPYC).", "BoltzTraP2, band interpolation and search for valleys (8 atoms, 12 bands, 245 irreducible k-points): 12 s on 4 vCPUs (AMD EPYC).", "Together these used 37 vCPU-minutes."]}}